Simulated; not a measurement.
{"formula": "Rh3Zn2Si", "space_group": "Cmmm", "property": "electric field gradients and quadrupole couplings", "method": {"name": "r²SCAN", "program": "dft", "known_error": "In our tests on 74 crystals, 83 quadrupole couplings of various elements lay typically 10% from the measured ones, and within 25% four times in five, though small ones can be far off."}, "notes": ["The gradients are for atoms at rest. Vzz is the tensor's principal value of largest size. A coupling is the size of eQVzz/h, for the isotope's tabulated quadrupole moment Q (Stone, IAEA, INDC(NDS)-0833, 2021). A site's number counts its element's sites in the structure's order."], "caution": "Some of these results are doubtful; see the notes after them.", "values": {"sites": {"Rh1": {"Vzz_1e21_V_per_m2": 2.73, "asymmetry": 0.76}, "Rh2": {"Vzz_1e21_V_per_m2": -2.33, "asymmetry": 0.31}, "Zn1": {"Vzz_1e21_V_per_m2": 1.45, "asymmetry": 0.88, "Vzz_axis": "along b", "isotope": "67Zn", "quadrupole_coupling_size_MHz": 4.27, "highest_NQR_line_MHz": 1.15}, "Zn2": {"Vzz_1e21_V_per_m2": -1.57, "asymmetry": 0.49, "Vzz_axis": "along c", "isotope": "67Zn", "quadrupole_coupling_size_MHz": 4.62, "highest_NQR_line_MHz": 1.33}, "Zn3": {"Vzz_1e21_V_per_m2": 1.66, "asymmetry": 0.84, "Vzz_axis": "along c", "isotope": "67Zn", "quadrupole_coupling_size_MHz": 4.88, "highest_NQR_line_MHz": 1.33}, "Si": {"Vzz_1e21_V_per_m2": -0.42, "asymmetry": 0.62}}}, "structure": {"cell": {"a": 4.163, "b": 12.488, "c": 5.984}, "sites": [["Rh", "4k", 0, 0, 0.259], ["Rh", "8n", 0, 0.3284, 0.2668], ["Zn", "2b", 0.5, 0, 0], ["Zn", "2c", 0.5, 0, 0.5], ["Zn", "4i", 0, 0.1662, 0], ["Si", "4j", 0, 0.1614, 0.5]], "relaxed_in": "r²SCAN", "starting_structure": "a calculated one from the Alexandria database"}, "ground_state": {"method": "r²SCAN", "program": "dft", "energy_above_hull_meV_per_atom": 0, "magnetic_order": "none"}, "notes_on_the_results": {"notes": ["At Rh1, Rh2 and Si, a coarser mesh of k-points may change the gradient by up to a quarter, or by 0.04 × 10²¹ V/m² where it is small.", "Where the asymmetry is near 1, Vzz's sign and axis say little."]}, "run_times": {"this_property": ["r²SCAN single point with electric field gradients (12 atoms, 1,200 k-points): 16 s on 16 vCPUs (AMD EPYC).", "r²SCAN single point with electric field gradients (12 atoms, 560 k-points): 32 s on 4 vCPUs (AMD EPYC).", "Together these used 6.4 vCPU-minutes."]}}